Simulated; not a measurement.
{"formula": "Sr4N2BrCl", "space_group": "P2/m", "property": "band gap", "method": {"name": "HSE06, without phonons or spin–orbit coupling, but for the values that name the coupling", "program": "dft", "known_error": "In our tests on 150 semiconductors to which it gave 1 to 4 eV, HSE06 missed the measured gap by 0.3 eV on average, and was up to about 1 eV too narrow in ionic ones."}, "notes": ["Coordinates of k are in the reciprocal axes of the conventional cell."], "values": {"band_gap_eV": 2.9, "gap_type": "direct", "valence_top_at": "zone-boundary point k = (0.5, 0.5, −0.5)", "conduction_bottom_at": "zone-boundary point k = (0.5, 0.5, −0.5)", "least_direct_gap_eV": 2.9, "band_gap_with_spin_orbit_eV": 2.89}, "structure": {"cell": {"a": 6.772, "b": 3.912, "c": 7.537, "beta": 107.48}, "sites": [["Sr", "2m", 0.2733, 0, 0.8153], ["Sr", "2n", 0.231, 0.5, 0.187], ["N", "1a", 0, 0, 0], ["N", "1e", 0.5, 0.5, 0], ["Br", "1f", 0, 0.5, 0.5], ["Cl", "1g", 0.5, 0, 0.5]], "relaxed_in": "r²SCAN", "starting_structure": "a calculated one from the Materials Project"}, "ground_state": {"method": "r²SCAN", "program": "dft", "energy_above_hull_meV_per_atom": 4, "band_gap_eV": 2.22, "magnetic_order": "none"}, "notes_on_the_results": {"notes": ["The gap with spin–orbit coupling is HSE06's, less the 0.01 eV that the coupling takes from the gap in r²SCAN on this structure."]}, "run_times": {"this_property": ["HSE06 single point with band energies (8 atoms, 50 k-points, bands at 6 k-points): 11 s on 16 vCPUs (Intel Xeon).", "r²SCAN+SOC single point with band energies (8 atoms, 50 k-points, with a search for the band edges over many further k-points): 13 s on 16 vCPUs (Intel Xeon).", "Together these used 6.4 vCPU-minutes.", "Of these, the runs added for a study of the band edges with spin–orbit coupling (methods run: r²SCAN+SOC) used 3.5 vCPU-minutes.", "A calculation may also rest on runs that weren't added for it."]}}